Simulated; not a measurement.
{"formula": "LiNb3O8", "space_group": "P2_1/c", "property": "surface energy and band edges", "of": {"face": "(1 0 -1)", "termination": "4 O, with Nb at 0.15 Å beneath it as cut"}, "method": {"name": "r²SCAN on a slab, with HSE06 for the band edges that are marked so", "program": "dft", "known_error": "In our tests on ten faces, ionisation energies were on average 0.4 eV off in HSE06 and 0.8 in r²SCAN, and up to 1.1 and 1.7 too low (MgO), and seven faces' affinities 0.3 and 0.4 eV off on average, and up to 0.9 and 1.2; the surface energy is untested."}, "notes": ["The band edges are the crystal's own, and leave out the face's states in the gap.", "The cut breaks 16.0 Nb–O (1.88 to 2.36 Å) and 5.3 Li–O (2.10 to 2.35 Å) bonds per nm², for the two new faces together.", "The slab is bare and stoichiometric. A learned potential (PET-OMat) chose its cut and starting positions, from which r²SCAN relaxed it, with its middle held. A reconstruction may have been missed.", "The remaining notes are on the crystal's structure and ground state.", "In a wide-gap oxide of Ti, V, Nb, Ta, Mo or W, the gap in r²SCAN is typically 0 to 15% below the measured edge of absorption, by our tests."], "caution": "Some of these results are doubtful; see the notes after them.", "structure": {"cell": {"a": 7.492, "b": 5.025, "c": 15.329, "beta": 107.31}, "sites": [["Li", "4e", 0.2393, 0.2425, 0.0793], ["Nb", "4e", 0.0189, 0.7416, 0.1649], ["Nb", "4e", 0.2516, 0.7452, 0.4258], ["Nb", "4e", 0.4912, 0.2333, 0.3314], ["O", "4e", 0.0003, 0.0625, 0.0986], ["O", "4e", 0.0851, 0.584, 0.7837], ["O", "4e", 0.1479, 0.0667, 0.451], ["O", "4e", 0.2364, 0.5973, 0.155], ["O", "4e", 0.279, 0.0813, 0.8451], ["O", "4e", 0.3527, 0.6031, 0.5395], ["O", "4e", 0.4143, 0.0678, 0.2177], ["O", "4e", 0.4613, 0.578, 0.8994]], "relaxed_in": "r²SCAN", "starting_structure": "a measured one from the Crystallography Open Database", "slab": {"atoms": 144, "thickness_A": 22.0, "surface_cell": {"a": 5.02, "b": 14.93, "gamma": 90.0}}}, "values": {"surface_energy_J_per_m2": 1.05, "ionisation_energy_eV": 8.33, "electron_affinity_eV": 4.73, "ionisation_energy_hse06_eV": 9.1, "electron_affinity_hse06_eV": 4.46, "gap_at_face_eV": 2.67, "filled_surface_states_above_valence_top_eV": 0.93, "tensile_surface_stress_averaged_over_directions_N_per_m": -0.4, "outer_atoms_move_out_from_slab_middle_A": {"O": {"least": 0.39, "greatest": 0.95}}}, "ground_state": {"method": "r²SCAN", "program": "dft", "energy_above_hull_meV_per_atom": 0, "magnetic_order": "none"}, "notes_on_the_results": {"notes": ["Relaxing moves O atoms by up to 1.7 Å, so the values are of a face that has rearranged, and may no longer end as it was cut.", "The surface stress isn't converged with thickness: a thinner slab gives -0.7 N/m."]}, "run_times": {"this_property": ["The learned potential PET-OMat, first guess at the structure, which DFT may not use (48 atoms): 14 s on 4 vCPUs (Intel Xeon).", "The learned potential PET-OMat, screening and relaxations of candidate slabs, 4 runs: from 3.9 min (at most 128 atoms, 1 face) to 18 min (at most 200 atoms, 10 faces) on 16 vCPUs, summing to 33 min.", "r²SCAN relaxation in a fixed cell, 6 runs (cell with vacuum): from 27 s (48 atoms, 12 k-points, 9 steps) to 2.8 min (144 atoms, 8 k-points, 8 steps) on 16 vCPUs (AMD EPYC), summing to 8.5 min.", "r²SCAN single point, 12 runs: from 11 s (48 atoms, 24 k-points) to 96 s (144 atoms, 8 k-points, cell with vacuum) on 16 vCPUs (AMD EPYC), summing to 6.4 min.", "r²SCAN single point with band energies, 3 runs (cell with vacuum): from 73 s (96 atoms, 12 k-points, bands at 29 k-points) to 3.3 min (144 atoms, 8 k-points, bands at 18 k-points) on 16 vCPUs (AMD EPYC), summing to 6.6 min.", "r²SCAN single point with band energies, 2 runs (48 atoms, 12 k-points, bands at 1 k-point): 20 s each on 4 vCPUs (AMD EPYC).", "HSE06 single point with band energies (48 atoms, 12 k-points, bands at 4 k-points): 61 s on 16 vCPUs (AMD EPYC).", "HSE06 single point (48 atoms, 6 k-points, cell with vacuum): 6.8 min on 16 vCPUs (AMD EPYC).", "HSE06 single point, 2 runs (96 atoms, 3 k-points, cell with vacuum): 18 min each on 32 vCPUs (AMD EPYC).", "Together these used 36 vCPU-hours.", "These runs were for 3 cuts of its faces together."]}}